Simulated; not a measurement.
{"formula": "FeP4", "space_group": "P2_1/c", "property": "point defect", "of": {"defect": "Ge on P's site", "site": ["P", "4e", 0.0725, 0.7249, 0.8644]}, "method": {"name": "HSE06 supercell at one k-point, with the atoms held where r²SCAN left them after a search in PBEsol, and corrected for its size", "program": "VASP 6.6.1, with our DFT code for the band gap and the permittivities, our DFT code for the step to the valence-band top, and pydefect 0.10.1 for the correction", "known_error": "Only two deep acceptors' levels were checked, which were 0.06 and 0.13 eV deeper than measured. Any check of this hybrid's levels against measurement, here or in the notes, used r²SCAN's step from the supercell's highest filled level to the valence-band top. None was repeated with the hybrid's own step, which is used here. That step is calculated in our DFT code, and is taken to be the same in VASP."}, "notes": ["Only the nearest neighbours are listed, so longer bonds may be left out.", "HSE06 may make the gap of a non-magnetic compound of Fe far too wide, as it does pyrite's by over 1 eV, so levels may lie nearer one edge or both than is given.", "The remaining notes are on the crystal's structure and ground state.", "A real form can lie above another if it is made at high pressure or temperature. DFT can also misrank two forms, as r²SCAN puts rutile above anatase, and hcp Co above bcc.", "r²SCAN puts the magnetic metals Cr, Fe and Co too low in energy beside many of their compounds, so one that has been made can seem unstable, most of all where that element is among its competing phases.", "The gap in r²SCAN is typically 20 to 30% too narrow, by our tests."], "caution": "Some of these results are doubtful; see the notes after them.", "values": {"host_band_gap_eV": 2.04, "stable_charges": [0, -1], "further_charges_may_be_stable": true, "transition_levels": [{"charges": "0/-1", "above_valence_band_eV": 0.78, "below_conduction_band_eV": 1.26}]}, "structure": {"cell": {"a": 4.615, "b": 13.641, "c": 6.997, "beta": 101.57}, "sites": [["Fe", "2a", 0, 0, 0], ["Fe", "4e", 0.1426, 0.1695, 0.3812], ["P", "4e", 0.0725, 0.7249, 0.8644], ["P", "4e", 0.1961, 0.5535, 0.2506], ["P", "4e", 0.2636, 0.6129, 0.6953], ["P", "4e", 0.3455, 0.1072, 0.1465], ["P", "4e", 0.3686, 0.056, 0.5706], ["P", "4e", 0.4927, 0.2195, 0.9686]], "relaxed_in": "r²SCAN", "starting_structure": "a calculated one from the Materials Project"}, "ground_state": {"method": "r²SCAN", "program": "our DFT code", "energy_above_hull_meV_per_atom": 6, "magnetic_order": "none"}, "notes_on_the_results": {"notes": ["Charges from +1 to −1 were calculated, in a supercell of 120 atoms whose images lie 10.4 Å apart. There, at one mean-value k-point, away from Γ, VASP relaxed eleven defect structures with PBEsol, and then, with r²SCAN, the best at each charge that the defect held. A relaxation stops, often at its first step in the second functional, once it is predicted to gain under 4 meV more in the first or 8 meV in the second, and that gain is counted. One that runs out of steps may have up to 50 meV left. The size correction (after Kumagai and Oba) uses a static permittivity of 19 to 21 by axis. Of three sites it is on the one that is lowest at a charge of −1, by 0.06 and 0.50 eV in PBEsol. Its other charges were started only there, and on another site its levels may differ. Of the six sites that P has, only three were calculated.", "VASP then ran HSE06 on three of the defect's structures and on the perfect cell, with the atoms held. Those are the states that were stable in r²SCAN or might become so, and the hybrid hasn't tested any other charge. The valence-band top is the perfect cell's highest level, moved by HSE06's own step from its k-point to the true top, and the gap of 2.0 eV is HSE06's by our DFT code. The step from the perfect cell's highest filled level to the valence-band top is 0.20 eV, by two HSE06 runs in our DFT code on r²SCAN's structures: the perfect supercell at its one k-point, and the crystal's own cell on a k-mesh. Having only one k-point shifts that level, usually downwards through the exact exchange, and counting the step from it cancels that error.", "A charge of +1 isn't counted, since its last carriers may belong to the host, and stay near the defect only in so small a cell. But it may be a real state of the defect.", "As the Fermi level rises through the gap, the defect's charge seems to go from +1 to 0, then −1. (+1/0) isn't settled, and came out 0.12 eV above the valence-band top and 1.93 eV below the conduction-band bottom. (0/−1) lies 0.78 eV above the valence-band top and 1.26 eV below the conduction-band bottom.", "Counting from the valence-band top, the study from r²SCAN's energies, in the same gap, has (0/−1) at 0.81 eV.", "At a charge of −1, it has 2 P at 2.32 to 2.36 Å and 2 Fe at 2.37 Å, where P had 2 P at 2.23 Å and 2 Fe at 2.32 Å. At a charge of 0, with one unpaired electron and 77% of the atoms' spin on one Fe, it has 2 P at 2.33 to 2.36 Å and 2 Fe at 2.36 to 2.43 Å, where P had 2 P at 2.23 Å and 2 Fe at 2.32 Å. At a charge of +1, it has 2 P at 2.33 to 2.36 Å and 2 Fe at 2.37 to 2.50 Å, where P had 2 P at 2.23 Å and 2 Fe at 2.32 Å.", "The remaining notes are on the crystal's structure and ground state.", "The crystal lies 6 meV per atom above another structure of this formula, a measured one (COD 1539808) in space group C2/c."]}, "run_times": {"this_property": ["Our DFT code, r²SCAN single point (30 atoms, 20 k-points): 12 s on 4 vCPUs (Intel Xeon 6975P-C).", "Our DFT code, HSE06 single point with band energies (30 atoms, 36 k-points, bands at 7 k-points): 5.0 min on 32 vCPUs (AMD EPYC).", "Our DFT code, r²SCAN single point with band energies (30 atoms, 56 k-points, bands at 4 k-points): 18 s on 4 vCPUs (AMD EPYC).", "Our DFT code, r²SCAN DFPT Γ-point phonons, permittivity and Born charges with their ground state (30 atoms, 56 k-points, further k-points of its own for the field's response): 2.9 min on 16 vCPUs (AMD EPYC).", "pydefect, finite-size charge corrections, 12 runs: 2 to 3 s each on 4 vCPUs (AMD EPYC), summing to 34 s.", "Our DFT code, HSE06 single point of the perfect supercell for the step to the valence-band top (120 atoms, 1 k-point): 80 s on 16 vCPUs (Intel Xeon).", "Our DFT code, HSE06 single point with band edges for the step to the valence-band top (30 atoms, 48 k-points): 1.9 min on 16 vCPUs (Intel Xeon).", "Its runs, timed or not, include those on the perfect crystal, and the semilocal search for the defect's structures."]}}